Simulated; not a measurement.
{"formula": "Ba3InB9O18", "space_group": "P6_3/m", "property": "band gap under pressure", "method": {"name": "r²SCAN, from cells of slightly less and more volume with the shape and atoms relaxed, at 0 K", "program": "dft", "known_error": "In our tests of r²SCAN on nine mostly stiff crystals without moments, the gap's dE/d ln V was on average 1.0 eV from the measured one and its dE/dP 7 meV per GPa, though a soft crystal's error per GPa can be many times that."}, "notes": ["The remaining notes are on the crystal's structure and ground state.", "The gap in r²SCAN is typically 20 to 30% too narrow, by our tests."], "values": {"gap_slope_with_pressure_meV_per_GPa": 70.1, "gap_slope_with_log_volume_eV": -3.79, "least_direct_gap_slope_with_log_volume_eV": -3.63, "hydrostatic_bulk_modulus_GPa": 54.1}, "structure": {"cell": {"a": 7.169, "c": 16.518}, "sites": [["Ba", "2a", 0, 0, 0.25], ["Ba", "4f", "1/3", "2/3", 0.1276], ["In", "2b", 0, 0, 0], ["B", "6h", 0.4945, 0.1153, 0.25], ["B", "12i", 0.1672, 0.446, 0.5788], ["O", "6h", 0.0839, 0.4155, 0.25], ["O", "6h", 0.4567, 0.2899, 0.25], ["O", "12i", 0.0067, 0.2438, 0.5796], ["O", "12i", 0.1208, 0.6147, 0.5783]], "relaxed_in": "r²SCAN", "starting_structure": "a calculated one from the Materials Project"}, "ground_state": {"method": "r²SCAN", "program": "dft", "energy_above_hull_meV_per_atom": 4, "band_gap_eV": 5.66, "magnetic_order": "none"}, "notes_on_the_results": {"notes": ["With 2% less and more volume (steps of 0.02 in ln V), and the shape and atoms relaxed, the pressure changes by +1.14 and −1.02 GPa, which is a bulk modulus of 54.1 GPa. Each 1% of volume changes a by 0.14% and c by 0.72%.", "The r²SCAN gap changes by +77 meV when squeezed and by −75 meV when stretched, so dE/d ln V is −3.79 eV and dE/dP is 70.1 meV per GPa.", "The least direct gap changes by +75 meV when squeezed and by −70 meV when stretched, so its dE/d ln V is −3.63 eV and its dE/dP is 67.0 meV per GPa."]}, "run_times": {"this_property": ["r²SCAN relaxation in a fixed cell, 5 runs (62 atoms, 81 k-points): from 22 s (2 steps) to 53 s (5 steps) on 16 vCPUs (AMD EPYC), summing to 3.4 min.", "r²SCAN single point with band energies, 3 runs (62 atoms, 32 k-points, bands at 17 k-points): 22 to 28 s each on 16 vCPUs (AMD EPYC), summing to 77 s.", "Together these used 74 vCPU-minutes."]}}